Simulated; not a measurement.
{"formula": "Ca7Ni4Sn13", "space_group": "P4/m", "property": "surface energy and work function", "of": {"face": "(1 0 0)", "termination": "half a plane of Ca, with Sn at 0.85 Å beneath it as cut"}, "method": {"name": "r²SCAN on a slab", "program": "dft", "known_error": "In our r²SCAN tests, work functions were 0.2 eV too low on average and up to 0.7 (37 faces of 16 crystals), and five elements' mean surface energies within 21% of measurement; compounds' are untested."}, "notes": ["The slab has no spin, so any moment that Ni would take up at the face is left out.", "The surface stress is rough: in our test on one face of a metal, it went from 0.8 to 1.9 N/m with the mesh and the thickness.", "The cut leaves half of one plane on each side, and a face that ends in a whole plane can have very different values.", "The cut breaks 21.4 Ca–Sn (3.25 to 3.57 Å), 11.7 Sn–Sn (3.26 to 3.27 Å), 7.8 Ca–Ni (3.36 to 3.67 Å) and 3.9 Ni–Sn (2.58 Å) bonds per nm², for the two new faces together.", "The slab is bare and stoichiometric. A learned potential (PET-OMat) chose its cut and starting positions, from which r²SCAN relaxed it. A reconstruction may have been missed, and no other thickness was tried.", "The values leave out spin–orbit coupling."], "values": {"surface_energy_J_per_m2": 0.82, "work_function_eV": 3.18, "tensile_surface_stress_averaged_over_directions_N_per_m": 1.2, "outer_atoms_move_out_from_slab_middle_A": {"Ca": {"least": -0.39, "greatest": -0.2}}}, "structure": {"cell": {"a": 11.209, "c": 4.586}, "sites": [["Ca", "1a", 0, 0, 0], ["Ca", "2f", 0, 0.5, 0.5], ["Ca", "4k", 0.3299, 0.3386, 0.5], ["Ni", "4j", 0.1194, 0.7255, 0], ["Sn", "1c", 0.5, 0.5, 0], ["Sn", "4j", 0.1104, 0.2844, 0], ["Sn", "4j", 0.2134, 0.5192, 0], ["Sn", "4k", 0.076, 0.8091, 0.5]], "relaxed_in": "r²SCAN", "starting_structure": "a measured one from the Crystallography Open Database", "slab": {"atoms": 48, "thickness_A": 11.2, "surface_cell": {"a": 9.17, "b": 11.21, "gamma": 90.0}}}, "ground_state": {"method": "r²SCAN", "program": "dft", "energy_above_hull_meV_per_atom": 1, "magnetic_order": "none"}, "notes_on_the_results": {"notes": ["Another cut of this face gives 0.8 J/m², as the mean of its two sides.", "Another cut of this face gives 0.81 J/m², as the mean of its two sides."]}, "run_times": {"this_property": ["The learned potential PET-OMat, first guess at the structure, which DFT may not use (24 atoms): 12 s on 4 vCPUs (AMD EPYC).", "The learned potential PET-OMat, screening and relaxations of candidate slabs, 3 runs (at most 112 atoms): from 2.1 min (1 face) to 5.9 min (13 faces) on 16 vCPUs (AMD EPYC), summing to 11 min.", "r²SCAN relaxation in a fixed cell, 6 runs (cell with vacuum): from 61 s (24 atoms, 32 k-points, 5 steps) to 4.5 min (96 atoms, 9 k-points, 6 steps) on 16 vCPUs (AMD EPYC), summing to 19 min.", "r²SCAN single point, 11 runs: from 55 s (24 atoms, 60 k-points, cell with vacuum) to 4.2 min (96 atoms, 20 k-points, cell with vacuum) on 16 vCPUs (AMD EPYC), summing to 24 min.", "Together these used 14 vCPU-hours.", "These runs were for 6 cuts of its faces together."]}}